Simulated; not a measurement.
{"formula": "BeCN2", "space_group": "I-4m2", "property": "point defect", "of": {"defect": "N vacancy"}, "method": {"name": "HSE06 supercell at one k-point, with the atoms held where r²SCAN left them after a search in PBEsol, and corrected for its size", "program": "VASP 6.6.1, with our DFT code for the band gap and the permittivities, and pydefect 0.10.1 for the correction", "known_error": "Seven anion vacancies' levels were 0.5 eV from measured ones on average."}, "notes": ["Charges from +3 to −3 were calculated, in a supercell of 80 atoms whose images lie 9.5 Å apart. There, at one mean-value k-point, away from Γ, VASP relaxed 13 defect structures with PBEsol, and then, with r²SCAN, the best at each charge that the defect held. A relaxation stops, often at its first step in the second functional, once it is predicted to gain under 4 meV more in the first or 8 meV in the second, and that gain is counted. One that runs out of steps may have up to 50 meV left. The size correction (after Kumagai and Oba) uses a static permittivity of 4.4 to 10.4 by axis.", "The remaining notes are on the crystal's structure and ground state.", "The gap in r²SCAN is typically 20 to 30% too narrow, by our tests."], "caution": "Some of these results are doubtful; see the notes after them.", "values": {"host_band_gap_eV": 5.01, "stable_charges": [1, 0, -2, -3], "transition_levels": [{"charges": "+1/0", "above_valence_band_eV": 3.52, "below_conduction_band_eV": 1.49}, {"charges": "0/-2", "above_valence_band_eV": 3.72, "below_conduction_band_eV": 1.28}, {"charges": "-2/-3", "above_valence_band_eV": 4.89, "below_conduction_band_eV": 0.12}]}, "structure": {"cell": {"a": 2.97, "c": 8.571}, "sites": [["Be", "2a", 0, 0, 0], ["C", "2c", 0, 0.5, 0.25], ["N", "4f", 0, 0.5, 0.1076]], "relaxed_in": "r²SCAN", "starting_structure": "a calculated one from the Alexandria database"}, "ground_state": {"method": "r²SCAN", "program": "our DFT code", "energy_above_hull_meV_per_atom": 57, "magnetic_order": "none"}, "notes_on_the_results": {"notes": ["VASP then ran HSE06 on five of the defect's structures and on the perfect cell, with the atoms held. Those are the states that were stable in r²SCAN or might become so, and the hybrid hasn't tested any other charge. The valence-band top is the perfect cell's highest level, moved by r²SCAN's step from its k-point to the true top, and the gap of 5.0 eV is HSE06's by our DFT code.", "As the Fermi level rises through the gap, the defect's charge goes from +1 to 0, then −2, then −3. (+1/0) lies 3.52 eV above the valence-band top and 1.49 eV below the conduction-band bottom. (0/−2) lies 3.72 eV above the valence-band top and 1.28 eV below the conduction-band bottom. It takes more than one electron at once (negative U), and there the charge −1 lies 0.39 eV higher. (−2/−3) lies 4.89 eV above the valence-band top and 0.12 eV below the conduction-band bottom.", "Counting from the valence-band top, the study from r²SCAN's energies, in the same gap, has (+1/0) at 3.39 eV; (0/−2) at 3.74 eV; (−2/−3) at 4.84 eV.", "At a charge of +1, its nearest C (at first 1.22 Å away) moves about 0.3 Å inwards. At a charge of 0, with one unpaired electron and 47% of the atoms' spin on one N, its nearest C (at first 1.22 Å away) moves about 0.55 Å inwards. At a charge of −2, with one unpaired electron and 49% of the atoms' spin on one N, its nearest C (at first 1.22 Å away) moves about 0.05 Å inwards. At a charge of −3, its nearest C (at first 1.22 Å away) moves about 0.15 Å inwards.", "That near the conduction-band bottom, and at so high a charge, (−2/−3) may not lie in the gap at all, given the error of the correction for the cell's size.", "In the study in r²SCAN, the last electron at a charge of −3 is bound hardly more deeply, if at all, than one that traps itself in the perfect crystal, which gains perhaps 0.74 eV with its self-interaction avoided. So it may belong or pass to the host, and that charge may not be stable. HSE06 often makes so wide a gap too narrow, by a few tenths of an eV or, in the widest, by over 2 eV, so levels may lie further from one edge or both than is given, and one just inside the true gap may be missed.", "The remaining notes are on the crystal's structure and ground state.", "The crystal lies 57 meV per atom above another structure of this formula, one from our own calculations in space group Cmc2_1."]}, "run_times": {"this_property": ["Our DFT code, r²SCAN single point (4 atoms, 243 k-points): 4 s on 4 vCPUs (AMD EPYC).", "Our DFT code, HSE06 single point with band energies (4 atoms, 147 k-points, bands at 4 k-points): 41 s on 16 vCPUs (AMD EPYC).", "Our DFT code, r²SCAN single point with band energies (4 atoms, 512 k-points, bands at 4 k-points): 4 s on 4 vCPUs (AMD EPYC).", "Our DFT code, r²SCAN DFPT Γ-point phonons, permittivity and Born charges with their ground state (4 atoms, 243 k-points, further k-points of its own for the field's response): 11 s on 4 vCPUs (AMD EPYC).", "pydefect, finite-size charge corrections, 18 runs: 2 to 7 s each on 4 vCPUs (AMD EPYC), summing to 62 s.", "Its runs, timed or not, include those on the perfect crystal, and the semilocal search for the defect's structures."]}}